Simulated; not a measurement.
{"formula": "Pd2Sb", "space_group": "Cmc2_1", "property": "electric field gradients and quadrupole couplings", "method": {"name": "r²SCAN", "program": "our DFT code", "known_error": "In our tests on 74 crystals, 83 quadrupole couplings of various elements lay typically 10% from the measured ones, and within 25% four times in five, though small ones can be far off."}, "notes": ["The gradients are for atoms at rest. Vzz is the tensor's principal value of largest size. A coupling is the size of eQVzz/h, for the isotope's tabulated quadrupole moment Q (Stone, IAEA, INDC(NDS)-0833, 2021). A site's number counts its element's sites in the structure's order.", "Spin–orbit coupling is left out, which can move the gradients at and beside Sb. In our tests it moved some heavy elements' by next to nothing, and Bi's in Bi₂Se₃ by over half.", "At Pd1, Pd2, Pd3 and Pd4, a coarser mesh of k-points may change the gradient by up to a quarter, or by 0.04 × 10²¹ V/m² where it is small."], "caution": "Some of these results are doubtful; see the notes after them.", "structure": {"cell": {"a": 3.459, "b": 17.542, "c": 6.958}, "sites": [["Pd", "4a", 0, 0.0384, 0], ["Pd", "4a", 0, 0.1752, 0.3969], ["Pd", "4a", 0, 0.3298, 0.5506], ["Pd", "4a", 0, 0.4135, 0.1772], ["Sb", "4a", 0, 0.2048, 0.7768], ["Sb", "4a", 0, 0.4426, 0.806]], "relaxed_in": "r²SCAN", "starting_structure": "a calculated one from the Materials Project"}, "values": {"sites": {"Pd1": {"Vzz_1e21_V_per_m2": -3.73, "asymmetry": 0.11, "isotope": "105Pd", "quadrupole_coupling_size_MHz": 59.6, "highest_NQR_line_MHz": 17.8}, "Pd2": {"Vzz_1e21_V_per_m2": -2.17, "asymmetry": 0.56, "isotope": "105Pd", "quadrupole_coupling_size_MHz": 34.6, "highest_NQR_line_MHz": 9.85}, "Pd3": {"Vzz_1e21_V_per_m2": -3.7, "asymmetry": 0.23, "isotope": "105Pd", "quadrupole_coupling_size_MHz": 59.1, "highest_NQR_line_MHz": 17.5}, "Pd4": {"Vzz_1e21_V_per_m2": 2.41, "asymmetry": 0.29, "isotope": "105Pd", "quadrupole_coupling_size_MHz": 38.5, "highest_NQR_line_MHz": 11.3}, "Sb1": {"Vzz_1e21_V_per_m2": 9.6, "asymmetry": 0.61, "Vzz_axis": "along a", "isotope": "121Sb", "quadrupole_coupling_size_MHz": 126, "highest_NQR_line_MHz": 35.5}, "Sb2": {"Vzz_1e21_V_per_m2": 15.1, "asymmetry": 0.22, "Vzz_axis": "along a", "isotope": "121Sb", "quadrupole_coupling_size_MHz": 198, "highest_NQR_line_MHz": 59.0}}}, "ground_state": {"method": "r²SCAN", "program": "our DFT code", "energy_above_hull_meV_per_atom": 0, "magnetic_order": "none"}, "notes_on_the_results": {"notes": ["By Löwdin's projections, Sb1's p orbital along the axis of Vzz holds 1.02 electrons, and the two across it 1.15 each on average; Sb2's p orbital along the axis of Vzz holds 1.02 electrons, and the two across it 1.17 each on average. These counts move charge from anions to cations, so they compare only between sites with like neighbours, and to about 0.03 electron. In our tests an imbalance of under 0.2 electron followed the gradient poorly.", "The gradient at Pd1, Pd2, Pd3 and Pd4 is what is left of large parts that cancel. In our repeats of gradients over 0.3 × 10²¹ V/m² that passed our other checks, our DFT code's and VASP's sizes differed by over a quarter at 3 of 36 sites of Pd and 12 of 55 of Pt.", "The remaining notes are on the crystal's structure and ground state.", "An estimate puts this formula's other structure higher. It rests on a stored DFT result in ABINIT's r²SCAN, shifted by a fit to the scale of our DFT code's r²SCAN. Only the shift depends on a structure that a learned potential relaxed."]}, "run_times": {"this_property": ["Our DFT code, r²SCAN single point with electric field gradients (12 atoms, 900 k-points): 24 s on 16 vCPUs (AMD EPYC).", "Our DFT code, r²SCAN single point with electric field gradients (12 atoms, 400 k-points): 43 s on 4 vCPUs (AMD EPYC).", "Our DFT code, r²SCAN single point (12 atoms, 400 k-points): 63 s on 4 vCPUs (AMD EPYC).", "Together these used 13 vCPU-minutes."]}}